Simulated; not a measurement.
{"formula": "GeSb3", "space_group": "R-3m", "property": "relaxed structure and formation energy", "method": {"name": "r²SCAN+rVV10", "program": "dft", "known_error": "On layered crystals in our tests, it missed measured formation enthalpies by 0.08 eV per atom and volumes by 1.9% on average. Its competing phases and elements may have used any of our builds. Put on one zero, their energies agreed within 0.13 meV per atom in nine of ten, but about one magnetic run in fifty ended in another state."}, "notes": ["A learned potential took the relaxation's first steps, and DFT finished it. No distortion of lower symmetry was looked for, except any that an order of spins or orbitals brings, so the crystal may be unstable against one.", "The values with spin–orbit coupling rest on a further run, with no atom moved. All the others leave it out.", "The hull is built from a list of measured and predicted phases of these elements, in the same method. Most of those were relaxed by a learned potential and then loosely by DFT, which in a few left the potential's cell as it was.", "The states at the Fermi level are averaged over about 0.1 eV."], "caution": "Some of these results are doubtful; see the notes after them.", "values": {"formation_energy_eV_per_atom": 0.106, "energy_above_hull_meV_per_atom": 106, "cohesive_energy_eV_per_atom": 3.01, "band_gap_eV": 0.0, "states_at_fermi_level_per_eV_per_atom": 0.35, "unenhanced_sommerfeld_coefficient_mJ_per_K2_per_mol_of_atoms": 0.82, "density_g_per_cm3": 6.41, "volume_Å3_per_atom": 28.35, "magnetic_order": "none", "formation_energy_with_spin_orbit_eV_per_atom": 0.107, "band_gap_with_spin_orbit_eV": 0.0, "states_at_fermi_level_with_spin_orbit_per_eV_per_atom": 0.35, "dimensions_of_bonding": 2, "is_polar": false, "nearest_neighbours_Å": {"Ge–Sb": 2.74}, "neighbours": {"Ge": "3 Sb at 2.74 Å [trigonal pyramid]", "Sb": "1 Ge at 2.74 Å and 2 Sb at 2.85 Å"}, "lowest_mixture_of_other_formulas": [{"formula": "Sb", "share_of_atoms": 0.75}, {"formula": "Ge", "share_of_atoms": 0.25}], "energy_above_that_mixture_meV_per_atom": 106}, "structure": {"cell": {"a": 8.262, "c": 11.511}, "sites": [["Ge", "6c", 0, 0, 0.2343], ["Sb", "18h", 0.1605, 0.8395, 0.1049]], "relaxed_in": "r²SCAN+rVV10", "before_relaxation": {"source": "a guess, made by putting other elements into another crystal's structure, and relaxing or resizing it with learned potentials", "space_group": "R-3m", "cell": {"a": 8.387, "c": 11.464}, "sites": [["Ge", "6c", 0, 0, 0.2279], ["Sb", "18h", 0.1605, 0.8395, 0.1046]]}}, "notes_on_the_results": {"notes": ["The strongest bonds, judged by their lengths, form layers, and the shortest contact between those is Sb–Sb at 3.33 Å.", "The formation energy is relative to diamond Ge and rhombohedral Sb.", "Learned potentials relaxed some other structures of this formula and put them higher, and DFT didn't calculate them, so one may still be lower.", "The relaxed crystal is itself among the listed phases, one built by analogy with a form of GeP₃.", "No moments survive from a start with parallel spins."]}, "run_times": {"relaxation_and_ground_state": ["The learned potential PET-MAD, first guess at the structure, which DFT may not use (8 atoms): 10 s on 4 vCPUs (Intel Xeon).", "r²SCAN+rVV10 single point, 3 runs (8 atoms): from 9 s (175 k-points, light settings) to 17 s (50 k-points, spin-polarised) on 4 vCPUs (Intel Xeon), summing to 42 s.", "r²SCAN+rVV10 relaxation, 2 runs (8 atoms): 10 s (175 k-points, 9 steps) and 10 s (500 k-points, 6 steps) on 16 vCPUs.", "r²SCAN+rVV10 single point with band energies (8 atoms, 200 k-points, bands at 110 k-points): 8 s on 16 vCPUs (AMD EPYC).", "r²SCAN+rVV10 single point with density of states (8 atoms, 108 k-points, 864-point k-mesh for the density of states): 16 s on 16 vCPUs (Intel Xeon).", "r²SCAN+rVV10+SOC single point with density of states (8 atoms, 108 k-points, 864-point k-mesh for the density of states): 13 s on 16 vCPUs (AMD EPYC).", "Together these used 19 vCPU-minutes."]}}